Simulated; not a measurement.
{"material": "amorphous Sm₀.₆Lu₀.₄O₁.₀₉N₀.₂₇ on 4H-SiC", "family": "amorphous insulators on GaN and silicon carbide", "design": {"channel": "4H-SiC", "host": "Sm", "guest": "Lu", "share": 0.4, "nitrogen": 0.2}, "what": "band alignment of amorphous Sm₀.₆Lu₀.₄O₁.₀₉N₀.₂₇ on 4H-SiC(0001)", "method": "The line-up is the mean of 10 stacks in r²SCAN, and the insulator's edges are the median of 6 vibrating cells in dielectric-dependent PBE0. All were quenched with the learned potential PET-MAD. The channel's edges are HSE06's, with spin–orbit coupling. The code is our DFT code, but for the channel's lattice and spin–orbit shift and the permittivity, which are VASP's. The interfaces are abrupt, with no interlayer. A stack has a gap if r²SCAN gives it over 0.3 eV at its one k-point. The others are averaged in, and the barriers are unsound if they are the majority. The optical permittivity is from r²SCAN in VASP.", "check_against_measurements": {"summary": "Barriers for holes were compared with 18 photoemission values from three groups, mostly of simple oxides on GaN. A change of insulator within one group's values was 0.63 eV off, against 1.03 eV for predicting no change, but among the metal oxides alone it was hardly better than predicting no change. Barriers for electrons failed the same check (1.6 eV off, no better than no change), and oxynitrides, the interface's own dipole and the other properties are unchecked.", "properties": {"barrier for holes": {"bar": "missed, with an error in a change of 0.63 eV, where 0.5 was allowed and predicting no change gives 1.03", "least_change_taken_as_resolved": "0.65 eV"}}, "failed": {"barrier for electrons": "an error in a change of 1.63 eV, against a bar of 0.50 and 1.60 for predicting no change"}}, "known_limit": "Against 12 measured cases on GaN and SiC, ten of this method's conduction edges were within about 0.8 eV, as often high as low. MgO's was about 3 eV too low, and that of an oxide of Al and Ti 1.5 eV too high. So a change in the barrier for electrons between insulators was no better than predicting none. Where our DFT code holds a lanthanide's 4f shell in the core, it uses pslibrary's PAW files with an added f projector. That projector was set by agreement with VASP, so a repeat in VASP isn't wholly independent.", "caveats": ["The learned potential treated Sm as Y. DFT has Sm with its 4f shell in the core, so the edges leave out any 4f levels.", "By our own rule, a cell is partly crystallised if its cations' strongest Bragg peak is over half a perfect crystal's. Glassy ones have 0.15 to 0.4 of it, and some lie between.", "The hybrid's gaps of these glasses can miss those of real films by about 2 eV either way. Silica's is 9.9 eV against a measured 8.9 (Afanas'ev and Stesmans, 2000), and MgO's barriers on GaN are 2.3 eV for holes and 0.1 for electrons, against a measured 1.2 and 2.8 (Supardan and colleagues, 2019)."], "percent_of_stacks_with_a_gap": 100.0, "channel_gap_ev": 3.137, "values": {"electron_barrier_ev": -0.177, "hole_barrier_ev": 0.696, "insulator_gap_ev": 3.657, "density_g_cm3": 7.958, "optical_permittivity": 4.501}, "standard_errors_of_sampling": {"electron_barrier_ev": 0.226, "hole_barrier_ev": 0.179, "insulator_gap_ev": 0.152, "density_g_cm3": 0.047, "optical_permittivity": 0.034}, "partly_crystallised_but_counted_with_the_rest": {"stacks": "0 of 10", "cells_of_the_glass": "2 of 6"}, "definitions": "The barrier for holes is the channel's valence edge less the insulator's, and that for electrons is the insulator's conduction edge less the channel's. By our own rule, the glass's valence edge passes over one filled level for every 20 anions, which in oxides usually puts it 0.2 to 0.7 eV under the highest, and with nitrogen can put it further. Its conduction edge passes over up to as many empty levels that are spread over fewer than ten atoms.", "run_times": ["r²SCAN and HSE06 on the channel's crystal in our DFT code (8 atoms): 8 s on 16 vCPUs (Intel Xeon).", "melt, quench and vibrations of the glass with PET-MAD, 6 runs (99 atoms): 1,732 to 2,058 s each on 4 vCPUs (AMD EPYC).", "r²SCAN relaxation of the glass in our DFT code, 6 runs (99 atoms): 402 to 1,537 s each on 16 vCPUs (Intel Xeon).", "levels of the glass in our DFT code, once with HSE06 and twice with dielectric-dependent PBE0, 6 runs (99 atoms): 718 to 1,061 s each on 16 vCPUs (Intel Xeon).", "melt and quench of the insulator on the channel with PET-MAD, 10 runs (273 atoms): 756 to 3,607 s each on 16 vCPUs (AMD EPYC, Intel Xeon).", "r²SCAN relaxation of the stack in our DFT code, 10 runs (369 atoms): 290 to 799 s each on 16 vCPUs (Intel Xeon)."]}